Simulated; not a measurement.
{"defect": "a vacancy of O", "place": "5.4 Å from the electrode's outer plane at interface 1, in the amorphous Al₂O₃", "stack": "amorphous Al₂O₃ between Ru(0001) electrodes", "series": ["A vacancy of O, in a stack of amorphous Al₂O₃ between Ru(0001) electrodes, by its depth"], "model": "The clean cell has 215 atoms and an area of 95 Å², with sides of 9.8 and 9.8 Å. It repeats the electrode and the oxide with no vacuum, so it's a shorted capacitor with two interfaces, whose outer planes of metal are 18.9 Å apart. The electrode is 5 atomic planes of hcp Ru(0001). It has r²SCAN's lattice. The oxide has its exact formula, with no further oxygen for the electrode. So thin a glass lies partly in layers along the electrodes. The learned potential PET-MAD melted the oxide and cooled it over 19 ps to its bulk's density, with springs that kept the electrode whole and the layers from mixing. r²SCAN took the lowest of 3 such stacks, tried 14 local disturbances on it (none of the last round lowered it by over 0.06 eV), and relaxed its atoms and period. It is one model, and a real interface has many structures. A barrier comes from a straight line through the oxide's inner potentials, extended towards the metal, though in a glass they can bend. ", "method": "Plane-wave PAW DFT, with waves that fade out about a cutoff of 510 eV and end at 561, a shifted 2×2×1 k-mesh and 0.2 eV of Gaussian smearing, extrapolated to none. The meta-GGA r²SCAN and the screened hybrid HSE06 each relaxed all the atoms, and the meta-GGA LAK is a single point on r²SCAN's structures. Each functional's last run had a search for lower electronic states, and a free spin unless a note says otherwise. A hybrid gives the oxide the widest gap of these, and is the least suited to the metal. The learned potential PET-MAD relaxed 18 starts at this site. r²SCAN relaxed 3 of the resulting forms and the unrelaxed site, and then the lowest with its ions moved as for a higher and a lower charge. HSE06 began from r²SCAN's lowest, from any near rival of another charge, from the unrelaxed site, and with those moves if a level lay near the Fermi level. Before r²SCAN's lowest form was chosen, another learned potential relaxed 64 distortions of the best so far, which gave no new form to try. The lattice is the clean stack's. Every formation energy includes r²SCAN's step to a 4×4×1 mesh, which is −0.00 eV. The oxide's band edges are its bulk's in the same functional, lined up by the potential at its inner atoms. A glass's lie in the tails of its bands. The cell is neutral, so any charge on the defect comes from the electrodes, whose Fermi level sets it. Every value is for this cell's 10.5 × 10¹³ defects per cm², with no correction to a lone defect. Inside the oxide that density favours smaller charges, lowers a positive defect's levels and raises a negative one's. No value has vibrations or temperature.", "known_errors": "Against 10 measured barriers for electrons, in stacks with stoichiometric interfaces, HSE06 was 1.34 eV off on average (42% of their size), mostly too low. That failed our check, as it did no better between like cases than predicting no change. Against 8 measured barriers for electrons, in stacks with oxidised interfaces, HSE06 was 0.80 eV off on average (25% of their size), mostly too low. That failed our check, as it did no better between like cases than predicting no change. A defect's shift of the barrier had the measured sign in 9 of 9 cases in HSE06, as a median over sites, though 7 of those medians were under 0.1 eV. No formation energy or size of a shift was checked. Where this model's barriers differ from a real gate's, a defect inside the oxide can take another charge there, and its energy differs by about its charge times that. In r²SCAN, doubling the cell's area (at one k-point) lowered the formation energies of charged defects inside the oxide by 0.07 to 0.21 eV in HfO₂ (four cases, averaging 3.5% of their mean size) and by 0.4 to 0.5 eV in SiO₂ (three, 23%). It moved two in amorphous Al₂O₃ by −0.1 and +0.7 eV, the second of which had rebuilt the small cell's glass, and two at an interface by up to 0.06 eV. A harder search, from other random starts, agreed within 0.02 eV in 22 of 23 sampled cases, and lowered one O vacancy in a glass by 1.4 eV (23%). Both used only PET-MAD. Further starts from another learned potential lowered 5 of 50 cases by over 0.1 eV, by a median of 0.4 eV (19%) and up to 4.8, and the method says whether this case had those. No search annealed, so a lower form can still be missed, above all in a glass.", "notes": ["It's only metastable here: a relaxation in which the vacancy hopped or its surroundings rebonded gave a lower formation energy, of about 5.21 eV in r²SCAN.", "In HSE06 the bonding also changed over 5 Å from the defect (O125–Al155), which is particular to this model, and the bands' shifts include that dipole.", "In HSE06 charge 0 is only 0.07 eV higher.", "In LAK charge +1 is only 0.09 eV higher.", "In r²SCAN charge +1 is as low, within 0.01 eV, and may well be the lower for a lone defect.", "With a free spin HSE06 makes a false magnet of this electrode (0.30 μB on its average atom), which its values here include.", "In HSE06 the spins of far atoms differ from the clean stack's, which adds noise to that energy."], "conventions": "A formation energy exchanges atoms with O₂ molecules. Edges and peaks count from the Fermi level, and the near atoms' places from the defect, with z rising through the oxide from interface 1 to 2. The barrier runs from the Fermi level to the oxide's conduction edge, and HSE06's is for its own relaxed stack. The bands' shift fades towards a far electrode because the two are shorted. A peak is one in the density of Kohn–Sham states on the oxide's atoms near the defect, between −5 and +2.8 eV, and isn't a charge transition level. An orbital of both spins that lay wholly on those atoms would count as two states. The defect's charge state counts from the clean site, and is inferred from the count of electrons, the spin and the electrode's gain of Bader electrons, where those agree. Other charge states are given if they were found within 0.7 eV in r²SCAN, or 0.35 in HSE06. The electrode's gain is a tenth to four fifths of the charge, since the oxide's polarisation offsets part of it, and its outer layer can take part. The energy of moving this site's O atom elsewhere is the vacancy's formation energy plus that of the O in its new place, in a separate cell with r²SCAN's structure, so the two don't interact. A negative scavenging energy means that the electrode's interior would take it. An O that is added at the interface often takes another's site and pushes that one along it or into the oxide, so its energy depends on this model's structure.", "the_site_in_the_clean_stack_in_r²SCAN": [{"atom": "O117", "bonds_angstrom": ["Al 1.74", "Al 1.80", "Al 1.89"], "bader_charge": -1.72}], "formation_energy_eV": {"HSE06": 6.2, "LAK": 6.49, "r²SCAN": 6.54}, "inferred_charge_state": {"HSE06": "+1", "LAK": "0", "r²SCAN": "0"}, "other_charge_states_found_eV_higher": {"HSE06": {"0": 0.07}, "LAK": {"+1": 0.09}, "r²SCAN": {"+1": 0.0}}, "scavenging_energies_eV": {"between the electrode's inner atoms": {"HSE06": 7.29, "LAK": 7.51, "r²SCAN": 7.48}}, "moving_its_O_to_the_nearer_interface_eV": {"HSE06": 3.17, "LAK": 3.5, "r²SCAN": 3.42}, "agreement_of_the_functionals": {"formation_energy": "the same sign in all, with a spread of 0.34 eV, or 5% of its mean size"}, "relaxed_structure": {"HSE06": {"bonds_angstrom": {"Al207": {"O161": 1.75, "O197": 1.76, "O143": 1.8, "O181": 2.1}, "Al147": {"O176": 1.79, "O195": 1.8, "O175": 1.82, "O118": 1.85}, "Al88": {"O93": 1.73, "O99": 1.78, "O139": 1.78, "O181": 1.8}}, "distances_across_the_vacancy_angstrom": {"Al147–Al88": {"now": 3.3, "clean": 2.9}, "Al207–Al88": {"now": 2.99, "clean": 2.95}, "Al207–Al147": {"now": 3.02, "clean": 3.04}}, "new_bonds_between_host_atoms_angstrom": {"O125–Al155": 2.11, "O181–Al207": 2.1}, "largest_move_of_a_host_atom_angstrom": {"within 5 Å": 0.34, "beyond": 0.38}, "near_atoms_angstrom": {"Al207": [0.06, -0.9, -1.26], "Al147": [1.04, -0.42, 1.56], "Al88": [0.72, -0.7], "O181": [1.36, 0.66, -1.77], "O99": [-0.01, 2.22, 0.9], "O143": [-0.73, -2.32, -0.49], "O195": [2.43, 0.28, 0.65], "O161": [1.57, -1.78, -1.29], "O118": [-0.48, -0.59, 2.6], "O197": [-0.9, -0.33, -2.61], "O176": [1.36, -2.18, 1.44], "O139": [-0.58, 2.25, -1.88], "O208": [-2.64, 1.56, -0.03], "Al163": [2.92, -0.28, -1.01], "Al82": [-1.75, 2.31, 1.32], "Al188": [0.9, -3.12, -0.08], "Al180": [-2.42, -2.19, 0.25], "O175": [1.62, 0.66, 2.9], "O93": [1.9, 3.18, -0.34]}}, "r²SCAN": {"bonds_angstrom": {"Al207": {"O161": 1.79, "O143": 1.8, "O197": 1.81, "Al147": 2.73}, "Al147": {"O176": 1.83, "O175": 1.86, "O195": 1.87, "O118": 1.88, "Al207": 2.73}, "Al88": {"O93": 1.79, "O99": 1.82, "O181": 1.83, "O139": 1.86}}, "distances_across_the_vacancy_angstrom": {"Al147–Al88": {"now": 2.83, "clean": 2.89}, "Al207–Al88": {"now": 2.82, "clean": 2.98}, "Al207–Al147": {"now": 2.73, "clean": 3.04}}, "new_bonds_between_host_atoms_angstrom": {"Al147–Al207": 2.73}, "largest_move_of_a_host_atom_angstrom": {"within 5 Å": 0.28, "beyond": 0.06}}}, "other_minima_without_the_electronic_search": {"HSE06": [{"eV_higher": 0.07}]}, "electrons": {"HSE06": {"those_edges_as_the_layer_of_defects_shifts_them_eV": {"valence": -3.51, "conduction": 1.93}, "peaks_that_it_adds_in_that_gap": [{"eV": -1.2, "state": "filled", "states_on_the_near_atoms": 0.9, "mostly_on": ["Al207", "Al147"]}, {"eV": 1.36, "state": "empty", "states_on_the_near_atoms": 0.8, "mostly_on": ["Al207", "Al147"]}], "bader_electrons_gained_by_the_electrode": 0.46, "bader_charges": {"Al207": 2.03, "Al147": 2.4, "Al88": 2.56}, "their_changes_from_the_clean_stack": {"Al207": -0.53, "Al147": -0.18, "Al88": -0.03}, "spin_on_the_near_atoms_muB": 0.89, "shift_of_the_oxide's_bands_eV_by_distance_from_that_interface": {"5 Å": -0.29, "8 Å": -0.38, "11 Å": -0.34, "13 Å": -0.23, "15 Å": -0.14}}, "LAK": {"those_edges_as_the_layer_of_defects_shifts_them_eV": {"valence": -2.56, "conduction": 1.92}, "peaks_that_it_adds_in_that_gap": [{"eV": -0.74, "state": "filled", "states_on_the_near_atoms": 1.7, "mostly_on": ["Al207", "Al147"]}], "bader_electrons_gained_by_the_electrode": 0.01, "bader_charges": {"Al207": 1.19, "Al147": 2.46, "Al88": 2.55}, "their_changes_from_the_clean_stack": {"Al207": -1.39, "Al147": -0.14, "Al88": -0.05}, "spin_on_the_near_atoms_muB": 0.0, "shift_of_the_oxide's_bands_eV_by_distance_from_that_interface": {"5 Å": -0.02, "8 Å": -0.03, "11 Å": -0.03, "13 Å": -0.02, "15 Å": -0.01}}, "r²SCAN": {"those_edges_as_the_layer_of_defects_shifts_them_eV": {"valence": -2.46, "conduction": 1.91}, "peaks_that_it_adds_in_that_gap": [{"eV": -0.6, "state": "filled", "states_on_the_near_atoms": 1.7, "mostly_on": ["Al207", "Al147"]}], "bader_electrons_gained_by_the_electrode": 0.02, "bader_charges": {"Al207": 1.25, "Al147": 2.43, "Al88": 2.54}, "their_changes_from_the_clean_stack": {"Al207": -1.32, "Al147": -0.16, "Al88": -0.05}, "spin_on_the_near_atoms_muB": 0.0, "shift_of_the_oxide's_bands_eV_by_distance_from_that_interface": {"5 Å": -0.03, "8 Å": -0.06, "11 Å": -0.05, "13 Å": -0.03, "15 Å": -0.01}}}, "run_times": ["search of the defect's forms with the learned potential PET-MAD, 3 runs (214 to 216 atoms): 182 to 510 s each on 16 vCPUs (AMD EPYC).", "relaxation with r²SCAN, 22 runs (214 to 216 atoms): 51 to 516 s each on 16 vCPUs (AMD EPYC, Intel Xeon).", "single point with r²SCAN, 9 runs (214 to 216 atoms): 199 to 992 s each on 16 vCPUs (AMD EPYC, Intel Xeon).", "relaxations with a learned potential, and not DFT, 3 runs (214 to 216 atoms): 6 to 16 s each on one shared H100.", "single point with HSE06, 5 runs (214 to 216 atoms): 44 to 897 s each on one H200.", "relaxation with HSE06, 6 runs (214 to 215 atoms): 81 to 114 s each on one H200.", "single point with HSE06, 2 runs (215 atoms): 46 to 255 s each on one H100.", "single point with LAK, 5 runs (214 to 216 atoms): 1,057 to 2,042 s each on 16 vCPUs (AMD EPYC).", "survey of an interstitial's places with the learned potential PET-MAD, 2 runs (216 atoms): 105 to 112 s each on 16 vCPUs (AMD EPYC).", "single point with PBEsol, 3 runs (215 to 216 atoms): 260 to 665 s each on 16 vCPUs (AMD EPYC)."]}